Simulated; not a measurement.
{"formula": "Ag3SbSe2S2", "space_group": "C2", "property": "electric field gradients and quadrupole couplings", "method": {"name": "r²SCAN+rVV10", "program": "dft", "known_error": "In our tests on 74 crystals, 83 quadrupole couplings of various elements lay typically 10% from the measured ones, and within 25% four times in five, though small ones can be far off."}, "notes": ["The gradients are for atoms at rest. Vzz is the tensor's principal value of largest size. A coupling is the size of eQVzz/h, for the isotope's tabulated quadrupole moment Q (Stone, IAEA, INDC(NDS)-0833, 2021). A site's number counts its element's sites in the structure's order.", "Spin–orbit coupling is left out, which can move the gradients at and beside Sb. In our tests it moved some heavy elements' by next to nothing, and Bi's in Bi₂Se₃ by over half.", "The remaining notes are on the crystal's structure and ground state.", "r²SCAN+rVV10 puts Cu's and Ag's filled d levels too high, so such a compound's gap is typically 0.6 to 1.1 eV too narrow, and can close."], "caution": "Some of these results are doubtful; see the notes after them.", "values": {"sites": {"Ag1": {"Vzz_1e21_V_per_m2": 7.54, "asymmetry": 0.83}, "Ag2": {"Vzz_1e21_V_per_m2": 10.6, "asymmetry": 0.22}, "Sb": {"Vzz_1e21_V_per_m2": -2.55, "asymmetry": 0.41, "Vzz_axis": "at 76° to its shortest bond (to S)", "isotope": "121Sb", "quadrupole_coupling_size_MHz": 33.4, "highest_NQR_line_MHz": 9.73}, "Se": {"Vzz_1e21_V_per_m2": 39.0, "asymmetry": 0.37}, "S": {"Vzz_1e21_V_per_m2": 16.2, "asymmetry": 0.09, "isotope": "33S", "quadrupole_coupling_size_MHz": 27.3, "highest_NQR_line_MHz": 13.6}}}, "structure": {"cell": {"a": 12.639, "b": 5.698, "c": 6.149, "beta": 118.61}, "sites": [["Ag", "2a", 0, 0, 0], ["Ag", "4c", 0.2191, 0.3434, 0.2694], ["Sb", "2b", 0, 0.4438, 0.5], ["Se", "4c", 0.1435, 0.169, 0.8354], ["S", "4c", 0.1099, 0.6717, 0.3511]], "relaxed_in": "r²SCAN+rVV10", "starting_structure": "a calculated one from the Open Quantum Materials Database"}, "ground_state": {"method": "r²SCAN+rVV10", "program": "dft", "energy_above_hull_meV_per_atom": 42, "magnetic_order": "none"}, "notes_on_the_results": {"notes": ["By Löwdin's projections, Sb's p orbital along the axis of Vzz holds 0.88 electrons, and the two across it 0.83 each on average. These counts move charge from anions to cations, so they compare only between sites with like neighbours, and to about 0.03 electron. In our tests an imbalance of under 0.2 electron followed the gradient poorly.", "Where the asymmetry is near 1, Vzz's sign and axis say little.", "The remaining notes are on the crystal's structure and ground state.", "The crystal's relaxation moved far from the starting structure."]}, "run_times": {"this_property": ["r²SCAN+rVV10 single point with electric field gradients (8 atoms, 200 k-points): 29 s on 4 vCPUs (AMD EPYC).", "r²SCAN+rVV10 single point (8 atoms, 200 k-points): 39 s on 4 vCPUs (AMD EPYC).", "Together these used 4.5 vCPU-minutes."]}}